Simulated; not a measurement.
{"film": "amorphous In–Ga–Zn oxide (In:Ga:Zn = 1:4:1)", "atoms_in_a_cell": {"In": 12, "Ga": 48, "Zn": 12, "O": 102}, "method": "Plane-wave PAW calculations in our DFT code, on periodic amorphous cells of about 72 metal atoms, which a learned potential quenched and r²SCAN relaxed. The other methods are single points there, and the nuclei are at rest. DD-PBE0 has 1/ε∞ of exact exchange, and HISS is a double range-separated hybrid. DD-RSH-CAM has Thomas and Fermi's range here, counting the d shells, which isn't fitted to ε(q) as the published method's is. In the gaps that share is 0.294 and that range 1.29 Å⁻¹, while for ε∞ DD-PBE0's share is 1.11 over r²SCAN's ε∞ of the cell. The structures are from the one k-point (¼, ¼, ¼), and the levels and masses from a 2×2×2 mesh that includes Γ. Permittivities are by perturbation theory, with the field on a shifted 2×2×2 mesh. The middle of the smooth cutoff is at 540 eV, or 510 in the hybrids and 570 in TASK, and the ageing's trials were at 330.", "film's_making": "The film is modelled by 8 cubic, periodic and stoichiometric cells of 174 atoms, with no surface and no hydrogen of their own. A learned potential cooled each from a melt, at 10 K/ps from 1,900 to 700 K, at no pressure. r²SCAN relaxed the cells to zero pressure, though a cube keeps a shear stress of about 1 GPa, and aged them: it put a vacancy (neutral, and +2) or a proton at each O, or a hydride beside each metal atom, relaxed, undid that and relaxed again, and kept any form that was over 0.04 eV lower with no O–O or metal–metal bond. A wider search can still find lower ones. A sputtered or ALD film isn't made so, and its structure may differ.", "definitions": "The gap is from the highest filled level to the lowest empty one. The former is a localised tail state, so it isn't a Tauc gap. An edge's zero is the electrostatic potential within 0.5 Å of the O nuclei, less the free atom's, as a mean. It depends on the PAW datasets, so only changes between films in one method mean anything. Those aren't band offsets, since the zero moves with O's neighbours, as a core level does. The mass is the mean of three at the conduction band's minimum, with no carriers. The ions' part is harmonic and at fixed strain, and one soft mode can raise it greatly, so a film's is its cells' median. A metal atom is bonded to each O within 2.65 Å for In, 2.4 for Ga and 2.5 for Zn. The number of atoms that a state is spread over is the inverse of the sum of their shares' squares. Bragg strength is the mean of the three largest |⟨exp(ik·r)⟩|², and crystal-like atoms are counted by Steinhardt's q₆, each for the more ordered of the cations and the anions. A cell that passed 0.35 or 25% was dropped.", "known_errors": "In one cell of InGaZnO₄, Γ alone gave gaps within 0.05 eV (1.1%) of this mesh's in r²SCAN, TASK, HSE06, PBE0, DD-RSH-CAM and G₀W₀, and finer meshes raised r²SCAN's ε∞ by 0.4%. G₀W₀'s gap there, at Γ, was 21% wider from HSE06 than from r²SCAN. Before any ageing, eight cells of InGaZnO₄ that were three times as large had mean gaps at Γ 11 ± 4% narrower in r²SCAN and 7 ± 2% in HSE06 than eight of this size (with standard errors). So the gap isn't converged in size, probably since a larger cell holds a deeper tail state. In r²SCAN those cells were 1.3 ± 0.8% denser, and their mean bonds 0.1 to 0.2% longer. For ten cells drawn at random across the films, r²SCAN in VASP (at 600 eV, with its own PAW datasets) gave gaps at Γ 1.2 to 2.7% narrower than our DFT code's, and pressures of 0.8 to 1.1 GPa, which our DFT code's stiffnesses turn into 0.8 to 1.2% more volume. With harder datasets, at 750 eV and Γ alone, one of them had −0.6 GPa.", "lab_check": "Against measured films, r²SCAN's densities of InGaZnO₄, In₂O₃ and Ga₂O₃ were 2.3% off and the peaks of six bond lengths 0.9% (root mean squares), within our bars of 5 and 2%. Ten measured gaps, of eight compositions from In:Ga:Zn 1:0:1 to Ga₂O₃, were compared with the nearest of ours. On average HSE06's were 21% too narrow, which misses our bar of 15%, r²SCAN's 56%, TASK's 25% and those of G₀W₀ on r²SCAN 6%, while HISS's were 8% too wide, DD-PBE0's 9% and DD-RSH-CAM's 34%. A measured gap is an extrapolated onset, which leaves out the tail states that set these. HSE06's changes with composition were off by 18% of the measured changes (0.14 eV), within our bar of 50%. With no bar set, for InGaZnO₄ and Ga₂O₃ the root of DD-PBE0's ε∞ was 3 to 5% under the refractive index at 620 to 980 nm, and that ε∞ with the ions' part was 1 and 10% over the static permittivity. The masses and edges weren't checked.", "cell": 5, "structure_in_r²SCAN": {"cube's_side_Å": 12.8583, "positions_Å": ["In 3.747 0.068 4.014", "In 7.226 7.548 6.789", "In 11.381 7.413 9.823", "In 3.690 10.757 11.116", "In 1.131 7.834 6.136", "In 7.437 10.715 9.216", "In 1.715 12.821 0.265", "In 0.643 2.774 8.084", "In 0.417 12.639 6.934", "In 6.833 8.783 2.934", "In 12.542 2.726 1.973", "In 3.902 6.068 6.319", "Ga 4.764 8.695 8.122", "Ga 5.276 0.638 9.600", "Ga 6.414 4.224 7.349", "Ga 8.892 12.749 6.758", "Ga 12.806 10.610 10.854", "Ga 10.003 2.199 8.966", "Ga 1.970 8.262 9.586", "Ga 6.972 0.129 12.143", "Ga 9.010 5.200 8.888", "Ga 11.753 5.291 7.098", "Ga 3.413 5.153 0.553", "Ga 10.337 8.867 3.189", "Ga 9.012 11.379 1.615", "Ga 1.704 9.215 12.843", "Ga 9.608 12.670 11.338", "Ga 5.198 3.535 4.262", "Ga 1.617 5.409 3.559", "Ga 4.560 7.759 11.286", "Ga 5.658 12.207 6.786", "Ga 11.300 5.978 2.394", "Ga 10.044 0.443 3.655", "Ga 12.427 1.093 10.793", "Ga 2.884 10.774 7.563", "Ga 5.237 2.647 12.455", "Ga 1.950 2.974 11.422", "Ga 0.342 12.848 3.463", "Ga 0.582 8.212 2.667", "Ga 10.651 10.562 8.497", "Ga 9.405 3.529 3.211", "Ga 4.581 6.450 3.086", "Ga 4.047 2.059 6.792", "Ga 11.231 10.996 5.443", "Ga 6.973 11.969 4.080", "Ga 0.955 6.047 11.716", "Ga 6.154 10.156 0.116", "Ga 5.043 12.440 1.254", "Ga 4.019 3.589 9.401", "Ga 11.864 8.152 0.141", "Ga 3.128 2.282 1.994", "Ga 9.642 5.647 12.515", "Ga 10.621 8.051 6.501", "Ga 2.105 0.028 9.711", "Ga 8.735 6.399 4.501", "Ga 6.498 6.703 0.341", "Ga 1.939 5.488 8.689", "Ga 4.678 9.581 5.045", "Ga 9.697 2.410 0.266", "Ga 8.046 7.519 10.466", "Zn 5.913 6.015 9.392", "Zn 11.657 12.380 0.819", "Zn 11.582 3.979 10.766", "Zn 1.581 10.450 4.713", "Zn 9.801 9.956 11.547", "Zn 7.067 1.517 2.354", "Zn 7.048 4.295 1.488", "Zn 3.602 9.726 2.334", "Zn 9.216 3.336 6.071", "Zn 1.817 2.523 4.844", "Zn 7.278 3.272 10.700", "Zn 11.677 2.520 5.142", "O 4.408 1.934 8.587", "O 12.841 11.652 4.854", "O 9.616 2.125 4.416", "O 8.611 2.845 1.715", "O 9.038 11.326 7.944", "O 0.679 8.816 4.350", "O 2.809 8.700 11.347", "O 5.312 11.939 12.249", "O 5.455 3.173 6.142", "O 8.343 9.296 10.454", "O 3.359 9.616 8.917", "O 2.104 7.271 7.878", "O 8.158 5.845 0.698", "O 0.200 8.808 9.807", "O 2.029 8.874 1.793", "O 7.964 12.071 10.728", "O 11.770 11.223 7.212", "O 12.242 5.776 10.845", "O 8.668 1.099 12.342", "O 6.560 9.185 7.987", "O 6.634 3.809 12.424", "O 4.504 8.168 6.320", "O 11.046 10.970 10.218", "O 10.047 11.460 12.755", "O 2.254 1.064 11.365", "O 8.832 9.720 2.577", "O 4.136 3.451 0.992", "O 1.859 4.630 12.515", "O 2.026 6.448 10.268", "O 2.155 6.253 5.118", "O 6.003 1.191 0.692", "O 0.971 3.686 3.567", "O 3.938 3.258 11.235", "O 2.986 5.775 2.302", "O 5.889 5.976 7.052", "O 8.888 3.496 9.730", "O 9.276 1.556 7.393", "O 8.215 4.368 7.305", "O 11.009 6.454 0.661", "O 5.928 5.967 1.972", "O 3.696 2.455 3.780", "O 6.309 12.415 8.475", "O 1.566 11.184 10.210", "O 0.189 6.392 2.863", "O 6.183 1.498 10.924", "O 12.683 1.650 6.483", "O 1.648 9.900 6.576", "O 0.741 7.423 0.040", "O 4.533 0.519 5.938", "O 3.910 12.329 9.786", "O 4.621 7.389 9.445", "O 4.664 8.293 3.461", "O 5.372 9.460 11.420", "O 3.402 10.738 4.117", "O 5.133 10.588 1.662", "O 11.057 4.165 2.589", "O 2.628 10.921 0.049", "O 7.455 11.469 0.610", "O 1.804 0.595 4.379", "O 4.572 10.724 6.662", "O 1.485 2.082 1.197", "O 6.515 6.917 11.310", "O 12.823 9.834 12.530", "O 3.604 4.904 8.075", "O 4.680 5.281 4.505", "O 7.256 7.486 4.523", "O 0.060 2.717 11.474", "O 9.160 7.024 6.215", "O 10.590 11.940 2.501", "O 2.018 3.575 9.584", "O 0.490 0.855 9.149", "O 0.580 4.837 7.622", "O 11.031 4.113 5.931", "O 11.198 1.554 0.877", "O 11.762 8.773 2.001", "O 10.104 7.016 3.408", "O 8.577 4.626 4.377", "O 10.534 8.755 8.198", "O 7.253 12.486 5.856", "O 9.996 12.342 5.292", "O 8.245 12.796 2.987", "O 6.463 3.184 3.067", "O 10.596 0.953 10.279", "O 6.362 10.254 4.409", "O 11.538 3.183 8.937", "O 10.692 8.310 11.616", "O 10.616 9.328 5.039", "O 2.288 12.479 7.721", "O 4.412 6.521 12.673", "O 10.222 3.914 12.236", "O 11.929 1.336 3.583", "O 2.377 2.676 6.634", "O 6.732 8.508 0.879", "O 0.496 12.164 1.830", "O 5.954 4.086 9.217", "O 10.649 5.919 8.431", "O 5.648 0.022 3.172", "O 12.088 6.998 6.329", "O 9.333 6.210 10.755", "O 12.677 12.512 11.911", "O 7.756 6.665 8.807", "O 3.429 0.403 1.731"], "greatest_shear_stress_from_being_held_cubic_GPa": 1.8}, "network_in_r²SCAN": {"percent_of_atoms_by_their_number_of_bonds": {"In": {"5": 58, "6": 33, "7": 8}, "Ga": {"4": 62, "5": 35, "6": 2}, "Zn": {"4": 58, "5": 42}, "O": {"3": 76, "4": 24}}, "bonds'_quartiles_Å": {"In–O": [2.093, 2.142, 2.259], "Ga–O": [1.842, 1.873, 1.924], "Zn–O": [1.923, 2.004, 2.085]}, "percent_of_linked_polyhedra_that_share": {"a corner": 87, "an edge": 13, "a face": 0}, "radius_of_a_cell's_widest_void_to_the_nuclei_Å": 2.5, "Bragg_strength": 0.18, "percent_of_crystal-like_atoms": 0, "mean_Bader_charges_e": {"In": 1.97, "Ga": 1.96, "Zn": 1.33, "O": -1.31}}, "edge_states_in_HSE06": {"highest_filled": {"atoms_that_it_is_spread_over": 12, "percent_on": {"In": 1, "Ga": 3, "Zn": 12, "O": 85}}, "lowest_empty": {"atoms_that_it_is_spread_over": 139, "percent_on": {"In": 15, "Ga": 27, "Zn": 6, "O": 52}}}, "warnings_on_these_values": ["permittivities: soft_polar_mode"], "values": {"gap, in eV": {"r²SCAN": 1.69, "TASK": 2.73, "HSE06": 2.87, "HISS": 3.81, "DD-PBE0": 4.02, "DD-RSH-CAM": 4.86, "G₀W₀ on r²SCAN": 3.49}, "valence edge against a reference at the O atoms, in eV": {"r²SCAN": -10.05, "TASK": -10.54, "HSE06": -10.91, "HISS": -11.92, "DD-PBE0": -11.65, "DD-RSH-CAM": -12.49}, "conduction edge against a reference at the O atoms, in eV": {"r²SCAN": -8.36, "TASK": -7.81, "HSE06": -8.04, "HISS": -8.11, "DD-PBE0": -7.63, "DD-RSH-CAM": -7.64}, "electron's effective mass, in m₀": {"r²SCAN": 0.263, "TASK": 0.321, "HSE06": 0.285}, "optical permittivity ε∞": {"r²SCAN": 3.78, "DD-PBE0": 3.43}, "ions' part of the static permittivity": {"r²SCAN": 8.8}, "density, in g/cm³": {"r²SCAN": 5.58}, "mean In–O bond, in Å": {"r²SCAN": 2.18}, "mean Ga–O bond, in Å": {"r²SCAN": 1.895}, "mean Zn–O bond, in Å": {"r²SCAN": 2.021}, "mean number of bonds of In": {"r²SCAN": 5.5}, "mean number of bonds of Ga": {"r²SCAN": 4.4}, "mean number of bonds of Zn": {"r²SCAN": 4.42}, "mean number of bonds of O": {"r²SCAN": 3.24}}, "ageing_in_r²SCAN": {"trials": 590, "of_which_lowered_the_cell": 7, "lower_forms_taken": 5, "each_cell's_fall_in_energy_eV": [0.78], "like_trials_afterwards_at_random_sites": 24, "falls_of_over_0.04_eV_in_those": []}, "note_on_the_runs": "A run of the ageing, or of its test, holds dozens to hundreds of relaxations, of which only the longest gives the steps and atoms below. A figure in a warning there is one run's.", "run_times": ["anneals by molecular dynamics, and relaxations with a learned potential, and not DFT, 7 runs (174 atoms): 115 to 1,141 s each on one shared H100.", "r²SCAN relaxation of the atoms and the volume, in our DFT code, 2 runs (174 atoms): 31 to 49 s each on 16 vCPUs (AMD EPYC).", "r²SCAN relaxations that age the cell, in our DFT code, 2 runs (173 atoms): 753 to 1,212 s each on one H200.", "permittivities by perturbation theory, in r²SCAN and then DD-PBE0, in our DFT code (174 atoms): 163 s on one H200.", "single points in r²SCAN, TASK, HSE06, HISS, DD-PBE0, DD-RSH-CAM, with the search for lower states, in our DFT code (174 atoms): 186 s on one H200.", "G₀W₀ on r²SCAN, in our DFT code (174 atoms): 47 s on one H200.", "effective masses by perturbation theory, in r²SCAN, TASK and HSE06, in our DFT code (174 atoms): 24 s on one H200.", "r²SCAN relaxations that test the cell's ageing, in our DFT code (173 atoms): 96 s on one H200."]}